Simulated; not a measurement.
{"formula": "C12H13NO5", "space_group": "P2_1", "property": "relaxed structure and formation energy", "method": {"name": "r²SCAN+rVV10", "program": "dft", "known_error": "On molecular and organic crystals with hydrogen in our tests, none with a Hubbard U, it put 14 formation energies 0.1 eV per atom below their measured enthalpies, and made volumes 5% too small, on average. Its competing phases and elements may have used any of our builds. Put on one zero, their energies agreed within 0.13 meV per atom in nine of ten, but about one magnetic run in fifty ended in another state."}, "notes": ["The hull is built from a list of measured and predicted phases of these elements, in the same method. Most of those were relaxed by a learned potential and then loosely by DFT, which in a few left the potential's cell as it was.", "The formation energy leaves out zero-point energy, which matters with so much hydrogen.", "The cohesive energy is relative to free atoms, and not to free molecules.", "An organic compound can lie far above the hull and still keep, since its bonds change only over high barriers.", "The groups are judged by their atoms' distances, and leave out bonds to metals.", "A label such as C1 counts that element's sites, in the structure's order.", "The formation energy is relative to graphite, H₂ molecules, O₂ molecules and N₂ molecules.", "Our list of phases has no other structure of this formula, so none was compared.", "In a crystal of molecules, the gap in r²SCAN+rVV10 was typically 35 to 45% narrower than by G₀W₀ in our tests."], "structure": {"cell": {"a": 7.455, "b": 6.214, "c": 11.951, "beta": 98.1}, "sites": [["C", "2a", 0.0159, 0, 0.3417], ["C", "2a", 0.1092, 0.6449, 0.6002], ["C", "2a", 0.106, 0.3074, 0.6963], ["C", "2a", 0.167, 0.5131, 0.0206], ["C", "2a", 0.2407, 0.5644, 0.1306], ["C", "2a", 0.2555, 0.4907, 0.5677], ["C", "2a", 0.2692, 0.8269, 0.9505], ["C", "2a", 0.3326, 0.7591, 0.1491], ["C", "2a", 0.3506, 0.8909, 0.0568], ["C", "2a", 0.3754, 0.8221, 0.6469], ["C", "2a", 0.4009, 0.8264, 0.2673], ["C", "2a", 0.4352, 0.5968, 0.623], ["H", "2a", 0.0081, 0.6216, 0.8085], ["H", "2a", 0.0365, 0.7298, 0.5276], ["H", "2a", 0.0329, 0.1564, 0.7001], ["H", "2a", 0.1277, 0.9484, 0.405], ["H", "2a", 0.0939, 0.3633, 0.0021], ["H", "2a", 0.1848, 0.3426, 0.779], ["H", "2a", 0.2236, 0.4574, 0.2001], ["H", "2a", 0.2555, 0.4747, 0.4768], ["H", "2a", 0.2739, 0.9264, 0.8762], ["H", "2a", 0.3693, 0.9226, 0.5712], ["H", "2a", 0.4218, 0.0427, 0.0685], ["H", "2a", 0.4628, 0.8994, 0.7159], ["H", "2a", 0.4566, 0.0883, 0.4293], ["O", "2a", 0.0925, 0.0982, 0.2537], ["O", "2a", 0.2, 0.7951, 0.6789], ["O", "2a", 0.2225, 0.2838, 0.6118], ["O", "2a", 0.3637, 0.734, 0.3502], ["O", "2a", 0.4956, 0.5011, 0.7314], ["N", "2a", 0.1773, 0.6426, 0.9325]], "relaxed_in": "r²SCAN+rVV10", "before_relaxation": {"source": "a measured one from the Crystallography Open Database", "space_group": "P2_1", "cell": {"a": 7.705, "b": 6.305, "c": 12.133, "beta": 98.96}, "sites": [["C", "2a", 0.0036, 0, 0.3368], ["C", "2a", 0.1124, 0.6473, 0.6067], ["C", "2a", 0.1189, 0.3141, 0.699], ["C", "2a", 0.1678, 0.5138, 0.0381], ["C", "2a", 0.2388, 0.5717, 0.1457], ["C", "2a", 0.2514, 0.5002, 0.57], ["C", "2a", 0.2777, 0.8055, 0.9627], ["C", "2a", 0.334, 0.76, 0.1601], ["C", "2a", 0.3561, 0.8762, 0.0668], ["C", "2a", 0.3703, 0.8234, 0.6501], ["C", "2a", 0.4032, 0.8343, 0.2758], ["C", "2a", 0.4274, 0.6046, 0.6215], ["H", "2a", 0.0007, 0.6085, 0.8071], ["H", "2a", 0.0437, 0.7236, 0.542], ["H", "2a", 0.0509, 0.1829, 0.706], ["H", "2a", 0.1013, 0.9483, 0.3945], ["H", "2a", 0.1043, 0.3842, 0.0282], ["H", "2a", 0.1934, 0.3438, 0.7714], ["H", "2a", 0.2232, 0.4859, 0.2077], ["H", "2a", 0.24, 0.4974, 0.4867], ["H", "2a", 0.2922, 0.8873, 0.899], ["H", "2a", 0.358, 0.9174, 0.584], ["H", "2a", 0.424, 0.0026, 0.0738], ["H", "2a", 0.4559, 0.887, 0.7104], ["H", "2a", 0.4853, 0.1073, 0.4314], ["O", "2a", 0.0779, 0.0918, 0.2485], ["O", "2a", 0.2047, 0.7914, 0.6861], ["O", "2a", 0.2242, 0.2936, 0.6118], ["O", "2a", 0.3697, 0.75, 0.3593], ["O", "2a", 0.4966, 0.5057, 0.7271], ["N", "2a", 0.1824, 0.6275, 0.9478]]}}, "values": {"formation_energy_eV_per_atom": -0.306, "energy_above_hull_meV_per_atom": 259, "cohesive_energy_eV_per_atom": 4.88, "band_gap_eV": 2.84, "gap_is_direct": false, "least_direct_gap_eV": 2.86, "density_g_per_cm3": 1.52, "volume_Å3_per_atom": 8.84, "magnetic_order": "none", "covalent_groups_of_non_metals_per_formula_unit": {"C12H13NO5": 1}, "dimensions_of_bonding": 0, "is_polar": true, "nearest_neighbours_Å": {"H–O": 0.99, "C–H": 1.08, "C–O": 1.21, "C–N": 1.34, "C–C": 1.39}, "neighbours": {"C1, C2, C6 and C12": "1 H at 1.09 Å, 1 O at 1.40 to 1.44 Å and 2 C at 1.51 to 1.55 Å", "C3 and C10": "2 H at 1.09 to 1.10 Å (109 to 110° apart), 1 O at 1.42 to 1.43 Å and 1 C at 1.51 to 1.53 Å (O–C–C 104 to 105°)", "C4 and C7": "1 H at 1.09 Å, 1 N at 1.34 Å and 1 C at 1.39 Å (N–C–C 123°)", "C5 and C9": "1 H at 1.08 to 1.09 Å and 2 C at 1.39 Å (C–C–C 118 to 119°)", "C8": "3 C (2 at 1.39 and 1 at 1.49 Å)", "C11": "2 O at 1.21 and 1.33 Å (125° apart) and 1 C at 1.49 Å", "H1": "1 O at 0.99 Å, facing 1 N at 1.81 Å (O–H···N 173°)", "H2, H3, H4, H5, H6, H7, H8, H9, H10, H11, H12 and H13": "1 C at 1.08 to 1.10 Å", "O1": "1 H at 0.99 Å and 1 C at 1.40 Å", "O2, O3 and O5": "2 C at 1.33 to 1.44 Å (106 to 117° apart)", "O4": "1 C at 1.21 Å", "N": "2 C at 1.34 Å (118° apart)"}, "lowest_mixture_of_other_formulas": [{"formula": "H2O", "space_group": "R-3", "share_of_atoms": 0.387, "formation_energy_eV_per_atom": -1.067, "structure_is_from": "the Materials Project"}, {"formula": "C", "share_of_atoms": 0.387}, {"formula": "NH3·H2O", "space_group": "Pbca", "share_of_atoms": 0.226, "formation_energy_eV_per_atom": -0.675}], "energy_above_that_mixture_meV_per_atom": 259}, "measured": ["Measured at 173 K: a = 7.705 Å, b = 6.305 Å, c = 12.133 Å and β = 98.96° (Grosshans et al., CrystEngComm, 2003; COD 7216291). The relaxed volume is 5.9% smaller. In the measured cell, the relaxed fractional coordinates put every atom but H within 0.22 Å of its measured place, and every H within 0.39 Å. A measured place of H is often rough, above all where it was found with X-rays, which hardly see H and put it too near the atom that it is bonded to."], "notes_on_the_results": {"notes": ["DFT reaches this structure both by itself and after a learned potential has taken the relaxation's first steps. No distortion of lower symmetry was looked for, except any that an order of spins or orbitals brings, so the crystal may be unstable against one.", "Its volume ends 6% smaller than in the measured structure from which it began. The calculation leaves out thermal and zero-point expansion.", "The strongest bonds, judged by their lengths, form separate C₁₂H₁₃O₅N groups, and the shortest contact between those is H–N at 1.81 Å. Between atoms other than H it is O–N at 2.79 Å.", "No moments survive from a start with parallel spins.", "The band gap is indirect, from a point near k = (0, 0.25, 0) to the zone-boundary point k = (0.5, 0.5, −0.5). The least direct gap lies at a point near k = (0.04, 0.37, 0.06). Here k is in the reciprocal axes of the conventional cell."]}, "run_times": {"relaxation_and_ground_state": ["The learned potential PET-MAD, first guess at the structure, which DFT may not use (62 atoms): 61 s on 4 vCPUs (AMD EPYC).", "r²SCAN+rVV10 single point, 2 runs (62 atoms, 18 k-points, spin-polarised): 23 to 24 s each on 16 vCPUs (Intel Xeon).", "r²SCAN+rVV10 relaxation, 5 runs (62 atoms): from 15 s (18 k-points, 2 steps) to 77 s (18 k-points, 15 steps) on 16 vCPUs, summing to 3.2 min.", "r²SCAN+rVV10 single point with band energies, 2 runs (62 atoms, 18 k-points): 22 s (bands at 34 k-points) and 65 s (bands at 74 k-points) on 16 vCPUs (Intel Xeon).", "Together these used 91 vCPU-minutes."]}}